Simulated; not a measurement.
{"formula": "Rb2InHCl6", "space_group": "Cm", "property": "electric field gradients and quadrupole couplings", "method": {"name": "r²SCAN+rVV10", "program": "dft", "known_error": "In our tests on 74 crystals, 83 quadrupole couplings of various elements lay typically 10% from the measured ones, and within 25% four times in five, though small ones can be far off."}, "notes": ["The gradients are for atoms at rest. Vzz is the tensor's principal value of largest size. A coupling is the size of eQVzz/h, for the isotope's tabulated quadrupole moment Q (Stone, IAEA, INDC(NDS)-0833, 2021). A site's number counts its element's sites in the structure's order.", "Spin–orbit coupling is left out, which can move the gradients at and beside In. In our tests it moved some heavy elements' by next to nothing, and Bi's in Bi₂Se₃ by over half.", "Our tests had no ²H.", "The remaining notes are on the crystal's structure and ground state.", "The gap of a halide in r²SCAN+rVV10 is typically 25 to 35% too narrow, by our tests."], "caution": "The crystal's structure or ground state is in some doubt; see the notes after the results.", "structure": {"cell": {"a": 9.279, "b": 10.93, "c": 6.776, "beta": 128.97}, "sites": [["Rb", "4b", 0, 0.2417, 0], ["In", "2a", 0.4503, 0, 0.4783], ["H", "2a", -0.0713, 0, 0.4899], ["Cl", "2a", 0.1606, 0, 0.4092], ["Cl", "2a", 0.3272, 0, 0.0358], ["Cl", "2a", 0.6955, 0, 0.9426], ["Cl", "2a", 0.8469, 0, 0.59], ["Cl", "4b", 0.4947, 0.2255, 0.4915]], "relaxed_in": "r²SCAN+rVV10", "starting_structure": "a calculated one from the Alexandria database"}, "values": {"sites": {"Rb": {"Vzz_1e21_V_per_m2": 2.16, "asymmetry": 0.24, "isotope": "87Rb", "quadrupole_coupling_size_MHz": 6.98, "highest_NQR_line_MHz": 3.52}, "In": {"Vzz_1e21_V_per_m2": 7.88, "asymmetry": 0.32, "isotope": "115In", "quadrupole_coupling_size_MHz": 147, "highest_NQR_line_MHz": 24.3}, "H": {"Vzz_1e21_V_per_m2": 2.33, "asymmetry": 0.0, "isotope": "2H", "quadrupole_coupling_size_MHz": 0.161, "highest_NQR_line_MHz": 0.121}, "Cl1": {"Vzz_1e21_V_per_m2": 13.8, "asymmetry": 0.0, "Vzz_axis": "towards a neighbouring In", "isotope": "35Cl", "quadrupole_coupling_size_MHz": 27.3, "highest_NQR_line_MHz": 13.7}, "Cl2": {"Vzz_1e21_V_per_m2": 12.6, "asymmetry": 0.03, "Vzz_axis": "towards a neighbouring In", "isotope": "35Cl", "quadrupole_coupling_size_MHz": 24.9, "highest_NQR_line_MHz": 12.5}, "Cl3": {"Vzz_1e21_V_per_m2": 12.6, "asymmetry": 0.06, "Vzz_axis": "towards a neighbouring In", "isotope": "35Cl", "quadrupole_coupling_size_MHz": 24.9, "highest_NQR_line_MHz": 12.5}, "Cl4": {"Vzz_1e21_V_per_m2": 30.2, "asymmetry": 0.01, "Vzz_axis": "towards a neighbouring H", "isotope": "35Cl", "quadrupole_coupling_size_MHz": 59.7, "highest_NQR_line_MHz": 29.9}, "Cl5": {"Vzz_1e21_V_per_m2": 11.0, "asymmetry": 0.1, "Vzz_axis": "towards a neighbouring In", "isotope": "35Cl", "quadrupole_coupling_size_MHz": 21.7, "highest_NQR_line_MHz": 10.9}}}, "ground_state": {"method": "r²SCAN+rVV10", "program": "dft", "energy_above_hull_meV_per_atom": 25, "magnetic_order": "none"}, "notes_on_the_results": {"notes": ["By Löwdin's projections, Cl1's p orbital along the axis of Vzz holds 1.68 electrons, and the two across it 1.93 each on average; Cl2's p orbital along the axis of Vzz holds 1.69 electrons, and the two across it 1.94 each on average; Cl4's p orbital along the axis of Vzz holds 1.39 electrons, and the two across it 1.97 each on average. These counts move charge from anions to cations, so they compare only between sites with like neighbours, and to about 0.03 electron. In our tests such counts followed large changes of a gradient, but not always those of about 10%.", "The remaining notes are on the crystal's structure and ground state.", "The crystal's relaxation moved far from the starting structure."]}, "run_times": {"this_property": ["r²SCAN+rVV10 single point with electric field gradients (10 atoms, 150 k-points): 8 s on 16 vCPUs (Intel Xeon).", "r²SCAN+rVV10 single point (10 atoms, 150 k-points): 9 s on 16 vCPUs (AMD EPYC).", "Together these used 4.5 vCPU-minutes."]}}